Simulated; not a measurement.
{"formula": "CaPd4Zn2Al", "space_group": "R-3m", "property": "orbital make-up of the electronic states", "method": {"name": "r²SCAN, with Löwdin's projections of the states", "program": "our DFT code", "known_error": "In our tests on 61 crystals, our DFT code and VASP agreed within 0.05 eV on a centre and 1 point on a share nine times in ten, but another choice of orbitals often changes a share by 10 to 60% of itself, and typically moves a centre by 0.1 eV, or by 0.3 for an early metal's d and 0.7 for a metal's p."}, "notes": ["Our DFT code projects the states on free atoms' orbitals, made orthogonal by Löwdin's method, and our own script averages over energy, so counts and shares are approximate.", "A shell's centre is the mean energy of the middle 80% of its filled states, over all its element's atoms, and its marks are the means around their 10% and 90% points. Its count includes its share of the bonds, so a formally empty shell has one too.", "In our tests against measurement (in arXiv:1505.05245 and arXiv:2007.11150), r²SCAN put the d states of Zn and Cd 1.6 to 3.2 eV too high.", "Energies are from the Fermi level, and states are counted down to −12 eV, or −17 for Zn 3d and Al 3p. A shell may have gaps between its marks, so its centre is a mean and needn't be a level. Weight in a distant band can pull a mark far out, and the centre too.", "Densities of states are of both spins, and are converged to about 5%, except beside narrow peaks and in dips. Those at the Fermi level are averaged over about 0.1 eV, so beside a steep edge they take in its tail.", "The empty d shell of Ca is projected on for the shares, and not for the counts.", "The d shell of Ca is wide enough to take in part of the neighbours' states, so its weight at the Fermi level can be too high."], "caution": "Some of these results are doubtful; see the notes after them.", "values": {"filled_shells": {"Pd 4d": {"electrons_per_atom": 9.5, "centre_eV": -3.32, "lower_mark_eV": -5.1, "upper_mark_eV": -2.1}, "Zn 3d": {"electrons_per_atom": 10.0, "centre_eV": -7.34, "lower_mark_eV": -7.5, "upper_mark_eV": -6.7}, "Al 3p": {"electrons_per_atom": 2.4, "centre_eV": -3.98, "lower_mark_eV": -7.1, "upper_mark_eV": -0.4}}, "states_at_the_fermi_level_per_eV_per_atom": 0.42, "mean_states_per_eV_per_atom_in_ranges_from_the_fermi_level": {"−1.5 to 0 eV": 0.3, "−0.3 to 0 eV": 0.44, "0 to 0.3 eV": 0.37, "0 to 1.5 eV": 0.34}, "shares_at_the_fermi_level_percent": {"Pd 4d": 25, "Al 3p": 16, "Ca 3d": 10, "Zn 3d": 1, "the rest": 49}, "states_at_the_fermi_level_per_eV_per_atom_of_its_element": {"Ca 3d": 0.32, "Pd 4d": 0.21, "Zn 3d": 0.01, "Al 3p": 0.53}}, "structure": {"cell": {"a": 4.318, "c": 24.513}, "sites": [["Ca", "3a", 0, 0, 0], ["Pd", "6c", 0, 0, 0.1317], ["Pd", "6c", 0, 0, 0.4012], ["Zn", "6c", 0, 0, 0.2421], ["Al", "3b", 0, 0, 0.5]], "relaxed_in": "r²SCAN", "starting_structure": "a calculated one from the Alexandria database"}, "ground_state": {"method": "r²SCAN", "program": "our DFT code", "energy_above_hull_meV_per_atom": 62, "magnetic_order": "none"}, "notes_on_the_results": {"notes": ["Within 1.5 eV of the Fermi level the density of states, per eV and atom and averaged over about 0.1 eV, is highest (0.45) at −0.15 eV. Within 1.5 eV of the Fermi level it is lowest (0.20) at −1.45 eV.", "The rest of the states lies in shells that aren't named, such as most elements' outer s, or in no orbital, as between the atoms. At the Fermi level it is so large that the named shells are a poor description. Most metals' empty p shells aren't projected on, so their neighbours' counts and shares take in part of that weight."]}, "run_times": {"this_property": ["Our DFT code, r²SCAN single point with density of states, 2 runs (8 atoms, 10×10×10 k-mesh, 18×18×18 k-mesh for the density of states): 25 to 30 s each on 16 vCPUs (AMD EPYC).", "Of these, the runs added for the analysis of the shells (methods run: r²SCAN) used 8.0 vCPU-minutes.", "Of these, the runs added for the analysis of the Fermi level (methods run: r²SCAN) used 6.7 vCPU-minutes.", "A calculation may also rest on runs that weren't added for it."]}}